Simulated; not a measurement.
{"formula": "LiBa2ReO6", "space_group": "Fm-3m", "property": "refractive index and optical absorption", "method": {"name": "r²SCAN by independent particles, moved to HSE06's gap, without excitons, local fields, phonons or spin–orbit coupling", "program": "dft", "known_error": "In our tests on 54 crystals with direct gaps over 1.2 eV, it missed the refractive index measured below the gap by 3% on average, while Abbe numbers were about a quarter too high, and absorption near the edge was often only half the measured."}, "notes": ["If p, d or f levels of Re form a band edge, spin–orbit coupling mixes them, which can brighten a weak or forbidden transition, though not one that parity forbids.", "The onsets share the error of HSE06's gap. In our tests on 25 oxides of early transition metals to which it gave 2 to 4 eV, HSE06 missed the measured gap, mostly an edge of absorption, by 0.4 eV on average, and was usually too wide.", "The remaining notes are on the crystal's structure and ground state.", "The gap in r²SCAN is typically 20 to 30% too narrow, by our tests."], "values": {"refractive_index_at_long_wavelengths": 2.22, "electronic_permittivity": 4.91, "refractive_index_at_589_nm": 2.32, "abbe_number": 15, "onset_of_direct_absorption_at_1_per_μm_eV": 3.63, "onset_above_band_gap_eV": 0.39, "onset_of_direct_absorption_at_10_per_μm_eV": 3.85, "direct_absorption_at_589_nm_per_μm": 0, "efficiency_of_an_ideal_solar_cell_0.5_μm_thick_by_direct_absorption_percent": 1.0}, "structure": {"cell": {"a": 8.123}, "sites": [["Li", "4a", 0, 0, 0], ["Ba", "8c", 0.25, 0.25, 0.25], ["Re", "4b", 0.5, 0.5, 0.5], ["O", "24e", 0.2685, 0, 0]], "relaxed_in": "r²SCAN", "starting_structure": "a calculated one from the Materials Project"}, "ground_state": {"method": "r²SCAN", "program": "dft", "energy_above_hull_meV_per_atom": 0, "magnetic_order": "none"}, "notes_on_the_results": {"notes": ["Every transition is moved up by 0.94 eV, which makes the least direct gap 3.30 eV, as in HSE06. The band gap in HSE06 is 3.25 eV, and without phonons nothing is absorbed between the two.", "The transition across r²SCAN's least direct gap, at X, is forbidden or nearly so: its Kane energy 2|p|²/m is under 0.01 eV. The first transition at that point whose mean Kane energy is 1 eV or more lies 0.71 eV higher.", "Direct absorption that is under 1 per μm, but can still matter in a thick piece, begins at the least direct gap of 3.30 eV.", "Up to 10 eV, the mean ε₂, smoothed, has peaks of 6.8 at 4.3 eV and 9.3 at 5.0 eV."]}, "run_times": {"this_property": ["HSE06 single point (10 atoms, 4×4×4 k-mesh): 8 s on 16 vCPUs (AMD EPYC).", "r²SCAN single point with independent-particle optics, 2 runs (10 atoms, 5×5×5 k-mesh): 6 s (1 k-point for the optics, 30 empty bands) and 74 s (45 empty bands) on 4 vCPUs (AMD EPYC).", "Together these used 7.5 vCPU-minutes."]}}